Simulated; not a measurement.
{"formula": "YPt6Cu6", "space_group": "Immm", "property": "orbital make-up of the electronic states", "method": {"name": "r²SCAN, with Löwdin's projections of the states", "program": "our DFT code", "known_error": "In our tests on 61 crystals, our DFT code and VASP agreed within 0.05 eV on a centre and 1 point on a share nine times in ten, but another choice of orbitals often changes a share by 10 to 60% of itself, and typically moves a centre by 0.1 eV, or by 0.3 for an early metal's d and 0.7 for a metal's p."}, "notes": ["Our DFT code projects the states on free atoms' orbitals, made orthogonal by Löwdin's method, and our own script averages over energy, so counts and shares are approximate.", "A shell's centre is the mean energy of the middle 80% of its filled states, over all its element's atoms, and its marks are the means around their 10% and 90% points. Its count includes its share of the bonds, so a formally empty shell has one too.", "Energies are from the Fermi level, and states are counted down to −12 eV, or −17 for Y 4d. A shell may have gaps between its marks, so its centre is a mean and needn't be a level. Weight in a distant band can pull a mark far out, and the centre too.", "Densities of states are of both spins, and are converged to about 5%, except beside narrow peaks and in dips. Those at the Fermi level are averaged over about 0.1 eV, so beside a steep edge they take in its tail.", "The rest of the states lies in shells that aren't named, such as most elements' outer s, or in no orbital, as between the atoms. Most metals' empty p shells aren't projected on, so their neighbours' counts and shares take in part of that weight.", "The d shell of Y is wide enough to take in part of the neighbours' states, so its weight in the filled states and at the Fermi level can be too high.", "These states are calculated without spin–orbit coupling, which would split Pt 5d."], "values": {"filled_shells": {"Y 4d": {"electrons_per_atom": 2.0, "centre_eV": -3.23, "lower_mark_eV": -5.9, "upper_mark_eV": -0.8}, "Pt 5d": {"electrons_per_atom": 9.2, "centre_eV": -3.01, "lower_mark_eV": -5.3, "upper_mark_eV": -0.8}, "Cu 3d": {"electrons_per_atom": 9.7, "centre_eV": -2.69, "lower_mark_eV": -4.4, "upper_mark_eV": -1.2}}, "states_at_the_fermi_level_per_eV_per_atom": 0.32, "mean_states_per_eV_per_atom_in_ranges_from_the_fermi_level": {"−1.5 to 0 eV": 1.37, "−0.3 to 0 eV": 0.4, "0 to 0.3 eV": 0.33, "0 to 1.5 eV": 0.33}, "shares_at_the_fermi_level_percent": {"Pt 5d": 43, "Cu 3d": 17, "Y 4d": 6, "the rest": 33}, "states_at_the_fermi_level_per_eV_per_atom_of_its_element": {"Y 4d": 0.27, "Pt 5d": 0.3, "Cu 3d": 0.12}}, "structure": {"cell": {"a": 4.964, "b": 8.58, "c": 8.779}, "sites": [["Y", "2a", 0, 0, 0], ["Pt", "4g", 0, 0.3421, 0], ["Pt", "4h", 0, 0.2989, 0.5], ["Pt", "4i", 0, 0, 0.3452], ["Cu", "4j", 0.5, 0, 0.2317], ["Cu", "8k", 0.25, 0.25, 0.25]], "relaxed_in": "r²SCAN", "starting_structure": "a calculated one from the Alexandria database"}, "ground_state": {"method": "r²SCAN", "program": "our DFT code", "energy_above_hull_meV_per_atom": 48, "magnetic_order": "none"}, "notes_on_the_results": {"notes": ["Within 1.5 eV of the Fermi level the density of states, per eV and atom and averaged over about 0.1 eV, is highest (2.17) at the lower end of that range. Within 1.5 eV of the Fermi level it is lowest (0.29) at +0.75 eV."]}, "run_times": {"this_property": ["Our DFT code, r²SCAN single point with density of states (13 atoms, 8×8×8 k-mesh, 15×15×15 k-mesh for the density of states): 94 s on 16 vCPUs (Intel Xeon)."]}}